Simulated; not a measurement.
{"film": "amorphous In–Sn oxide (In:Sn = 1:1)", "defect": "one H in an oxygen vacancy", "series": "Single H atoms in oxygen vacancies in amorphous In–Sn oxide (In:Sn = 1:1), from site to site", "method": "Plane-wave PAW DFT in our DFT code, at the one k-point (¼, ¼, ¼) and at the film's own fixed lattice. r²SCAN found the structures, with the middle of a smooth cutoff at 330 eV in the searches and then at 540 eV. HSE06, DD-PBE0 and HISS are single points at those structures, at 510 eV. DD-PBE0 has 1/ε∞ = 0.252 of exact exchange, by the film's calculated ε∞, and HISS is a double range-separated hybrid. An even number of electrons was relaxed without spin, and then tested for a lower magnetic state in r²SCAN, but in the hybrids only at saddles with a narrow gap. \"HSE06, relaxed\" is no single point, but has each structure converged again in HSE06. At each charge DFT relaxed starting structures about the site, and for a full shell that stayed there a learned potential proposed more. The lowest form at the site was taken, which needn't be the lowest in the cell. Where hops were searched, it then settled, step by step, into any lower minimum that it reaches with its electrons kept, either over less than 0.2 eV or, if that minimum is no hop away, by a way no higher than its lowest hop. Values are for the settled form unless they say otherwise. Only forms with the H on metal were searched, and a hydroxyl beside trapped electrons may lie lower, as one did by 1.1 eV in r²SCAN in a cell of amorphous SnO₂. Further electrons count as the defect's if a metal within 4.2 Å of the H has a good share of them, so their trap may be a new bond beside it. Some starts at −1 moved metals, an O or the H by 1 to 3 Å to make room for one, and how fast such a form arises is unknown. The learned potential followed up only the first round of those starts, and only where that gave a new or lower form. A formation energy has the Fermi level at the conduction edge, counts O from ½O₂ and H from ½H₂ at rest, and has Kumagai and Oba's correction for a charge's images. A level (q/q′) is the Fermi level at which those charges tie. Levels are counted from the same method's conduction edge in the perfect cell, with its atoms at rest, so a negative one is in the gap and a positive one in the band. That edge is at Γ, from a 2×2×2 mesh. Electrons that spread over more than a quarter of the atoms are the band's, and give no value. Atoms' shares and charges, lengths and harmonic wavenumbers are r²SCAN's. A free energy adds the ideal gas and three modes for each atom that comes or goes, and no other change in the film's vibrations or edges. To see whether the glass itself had relaxed, each full shell's form was undone, with any missing O put back in the best of up to 25 holes. A form one hop away wasn't, and may include such a gain. It's the end of one of the lowest few hops, and others may end lower. A metal counts as bonded to O and to H within 2.65 and 2.45 Å for In and 2.6 and 2.35 Å for Sn. A bond to O is broken or made if it passes that by 0.15 Å on both sides. Coordinates are in Å from the O, the vacant site, the H or the middle of two H.", "film's_making": "The film is modelled by 6 cubic and periodic cells of 154 atoms, with no surface and no hydrogen of their own. They're fully oxidised (In at +3, Sn at +4), so no cation dopes them, and they have no carriers. A learned potential cooled each from a melt, at 30 K/ps from 1,900 to 700 K, at no pressure. Its cations began mixed at random, and cells so small can't show whether they would separate. 1 more of this film's cells was dropped for beginning to crystallise. r²SCAN relaxed the cells to zero pressure, though a cube keeps a shear stress, mostly of 1 to 2 GPa, and aged them: it put a vacancy (neutral, and +2) or a proton at each O, or a hydride beside each metal atom, relaxed, undid that and relaxed again, and kept forms that were over 0.04 eV lower with no O–O or metal–metal bond. A wider search can still find lower ones. A sputtered or ALD film isn't made so, and its structure may differ.", "known_errors": "A random sample of defects was repeated, across some tens of amorphous oxides of In or Sn with various other cations. At the same structures, 34 r²SCAN levels differed in VASP by 0.03 eV, and 70 formation energies by 0.05 (root mean squares; 2 and 4% of the gap). From each method's conduction edge, 136 levels lay on average 0.53 eV higher in r²SCAN than in the RPA with G₀W₀'s edge, and 0.38 higher in HSE06 (20 and 14% of G₀W₀'s gap). DD-PBE0's and HISS's differed from the RPA's by 2 and 4% of it (root mean squares), though their gaps are 19 and 23% wider. None of those was a one-electron level, or that of a hydroxyl's own search. The following tests are of the same methods in amorphous In–Ga–Zn oxides, and not in this film. At 34 sites r²SCAN's search was repeated with twice the effort and another seed. Of their 60 forms, 49 kept their energy within 0.05 eV. Seven came out lower, by up to 0.4 eV (about 30% of r²SCAN's gap), and four higher, by up to 0.75. Forms in five compositions were relaxed again in cells eight times as large, in r²SCAN at the lower cutoff and with no new search. Some bare vacancies then gave their electrons to the band, and fell by 0.4 to 1.5 eV (30% of r²SCAN's gap or more), so the small cell can hold forms that a film wouldn't. They were all three neutral ones whose filled level lay within 0.3 eV of the conduction edge, three of 13 from there to 0.7, and seven of nine at +1 within 0.6, but none of 13 deeper forms. With electrons kept at the defect, 39 levels moved by 0.05 eV (root mean square; 4% of that gap), and 81 formation energies by 0.06, but 20 others, in which more than five atoms move over 0.5 Å, by 0.18 (15%). Those tests were made before starts that rearrange the film were added at −1. With about twice the starts, that form's energy then stayed within 0.05 eV at 11 of 16 sites, fell at two, by up to 0.7 eV (about half of r²SCAN's gap), and rose at three, by up to 0.5. In cells eight times as large, 20 forms with two electrons trapped beside one H were relaxed again too. Five of the nine whose filled level lay over r²SCAN's conduction edge or within 0.3 eV of it gave them to the band, but none of 11 deeper ones. With their electrons kept, their levels moved by 0.05 eV (root mean square; 3% of r²SCAN's gap).", "lab_check": "Nothing that this method gives for defects in this film has been checked against measurements. Against six measured amorphous oxides with Sn or Mg, HSE06's gaps were on average 31% too narrow, and HISS's and DD-PBE0's 12 and 15% off (root mean squares). What follows is of the same method in oxides of In, Ga and Zn alone. We found no measured thermodynamic level or formation energy of this defect in an amorphous film, so those and their trends with composition are unchecked. In crystalline ZnO, r²SCAN makes H on an O site a shallow donor, as is observed. Five of hydrogen's harmonic wavenumbers in crystalline ZnO and In₂O₃ were 5.3% from measured ones in r²SCAN (root mean square, with the stretches' anharmonicity taken out), which just misses our bar of 5%. This defect's two were 8% low and 5% high. HSE06's gap of amorphous InGaZnO₄ is 21% under measured ones, and DD-PBE0's and HISS's are 8 to 9% over.", "cell": {"atoms": "In28 Sn28 O98", "side_Å": 12.62, "film's_density_g/cm³": 6.7}, "site": "cell 2, site 89 (In2Sn2), an O that was chosen at random, apart from its cell's others", "that_O_in_the_perfect_film": {"its_metals_(and_how_many_O_each_has)": "Sn at 2.09 Å (6 O), Sn at 2.15 Å (6 O), In at 2.24 Å (7 O), In at 2.57 Å (6 O)", "Bader_charge_e": -1.32, "electron's_potential_energy_over_the_mean_at_O_eV": 0.07, "atoms_within_3.5_Å_xyz": "O 0.00 0.00 0.00; Sn 1.96 0.71 -0.01; Sn 0.28 -1.09 1.83; In 0.10 -0.24 -2.23; In -2.54 -0.33 -0.01; O 2.27 -0.71 1.37; O -1.75 -1.09 1.80; O 1.46 1.54 -1.75; O 0.51 -2.73 0.64; O -1.97 -0.79 -1.97; O 2.34 -1.11 -1.31; O 1.40 2.54 0.81; O 0.14 0.57 3.09; O -2.79 1.54 -0.93; O -2.04 2.24 1.55"}, "cell's_gap_eV": {"r²SCAN": 0.89, "HSE06": 1.88, "DD-PBE0": 2.6, "HISS": 2.84, "HSE06, relaxed": 1.97}, "calculated_static_permittivity_in_the_correction": 15.3, "charges": [{"charge": "+1", "starting_structures": "28", "hydrogen_is": "H on metal", "hydrogen": [{"nearest_O_Å": 2.506, "its_metals": "In at 2.01 Å (5 O), Sn at 2.02 Å (5 O)", "Bader_charge_e": -0.5}], "from_the_chosen_site_Å": 0.35, "film's_change": {"furthest_move": "O by 0.63 Å", "move_over_0.5_Å": "2 O", "bonds_broken": "2 Sn–O", "bonds_made": "1 Sn–O"}, "atoms_within_3.5_Å_xyz": "H 0.00 0.00 0.00; In 0.00 -0.13 -2.01; Sn 1.90 0.61 0.31; O 1.41 1.53 -1.40; O -2.04 -0.69 -1.65; O 1.97 -0.72 1.77; O 2.36 -1.11 -0.91; O 0.37 -2.66 0.82; Sn 0.18 -1.41 2.43; In -2.77 -0.44 0.33; O 1.28 2.44 1.14; O -1.80 -1.22 2.05; O -2.96 1.47 -0.49; O -2.03 2.11 1.87", "H's_wavenumbers_cm⁻¹": [1101, 984, 710], "formation_energy_eV": {"r²SCAN": 2.94, "HSE06": 2.72, "DD-PBE0": 3.04, "HISS": 3.17, "HSE06, relaxed": 2.78}, "of_which_the_images'_correction_in_r²SCAN_eV": 0.1, "a_lower_form_one_hop_away": {"hop": "from H on metal to a hydroxyl", "barrier_in_r²SCAN_eV": 1.26, "formation_energy_eV": {"r²SCAN": 2.61, "HSE06": 2.39, "DD-PBE0": 2.73, "HISS": 3.13, "HSE06, relaxed": 2.44}}, "to_add_for_a_free_energy_eV": {"for its H, against 0.05 bar of H₂": {"100 °C": 0.29}, "note": "Those two gases can't be in equilibrium together. In H₂, water sets a far lower potential for O, which wasn't calculated."}}, {"charge": "0", "starting_structures": "10, of which 7 gave electrons to the conduction band and 1 trapped their charge elsewhere in the film", "hydrogen_is": "H on metal", "hydrogen": [{"nearest_O_Å": 2.432, "its_metals": "Sn at 1.87 Å (5 O), Sn at 2.03 Å (5 O)", "Bader_charge_e": -0.47}], "trapped_electrons": {"of_the_highest_filled_level": "Sn with 5 O has 18% (and gains 0.37 e), In with 5 O has 11% (and gains 0.23 e)", "closest_of_those_metals": "Sn–In at 3.15 Å, against 3.49 in the perfect film"}, "from_the_chosen_site_Å": 0.52, "film's_change": {"furthest_move": "O by 1.89 Å", "move_over_0.5_Å": "5 O", "bonds_broken": "4 In–O and 2 Sn–O", "bonds_made": "2 In–O and 2 Sn–O"}, "trapped_electrons'_Kohn–Sham_level_eV": {"r²SCAN": 0.07, "HSE06": -0.35, "DD-PBE0": -1.0, "HISS": -0.87, "HSE06, relaxed": -0.5}, "formation_energy_eV": {"r²SCAN": 4.05, "HSE06": 3.94, "DD-PBE0": 3.97, "HISS": 4.36, "HSE06, relaxed": 3.93}}, {"charge": "−1", "starting_structures": "115, of which 74 gave electrons to the conduction band, 7 trapped their charge elsewhere in the film and 2 went to another place or bonding", "hydrogen_is": "H on metal", "hydrogen": [{"nearest_O_Å": 2.497, "its_metals": "Sn at 1.89 Å (5 O), Sn at 2.13 Å (5 O)", "Bader_charge_e": -0.5}], "trapped_electrons": {"of_the_highest_filled_level": "Sn with 4 O has 22% (and gains 0.83 e), In with 5 O has 9% (and gains 0.29 e)", "closest_of_those_metals": "Sn–In at 2.86 Å, against 3.49 in the perfect film"}, "from_the_chosen_site_Å": 0.44, "film's_change": {"furthest_move": "O by 2.16 Å", "move_over_0.5_Å": "8 O and 1 In", "bonds_broken": "5 In–O and 4 Sn–O", "bonds_made": "4 In–O and 4 Sn–O"}, "atoms_within_3.5_Å_xyz": "H 0.00 0.00 0.00; Sn 1.80 0.56 -0.22; Sn 0.07 -1.34 1.65; O 2.04 -0.89 1.14; In 0.04 -0.16 -2.63; O -1.89 -0.34 -1.93; O 1.22 2.37 0.56; O -1.96 -1.20 1.49; O 0.24 -2.75 0.21; O 1.96 -1.18 -1.58; O 1.34 1.44 -1.98; O -0.05 0.29 2.89; O -2.18 1.85 0.97; In -3.08 -0.69 -0.28", "H's_wavenumbers_cm⁻¹": [1372, 937, 735], "trapped_electrons'_Kohn–Sham_level_eV": {"r²SCAN": -0.26, "HSE06": -0.82, "DD-PBE0": -1.49, "HISS": -1.4, "HSE06, relaxed": -0.96}, "formation_energy_eV": {"r²SCAN": 4.44, "HSE06": 4.12, "DD-PBE0": 3.83, "HISS": 4.16, "HSE06, relaxed": 4.08}, "of_which_the_images'_correction_in_r²SCAN_eV": 0.03, "to_add_for_a_free_energy_eV": {"note": "Those two gases can't be in equilibrium together. In H₂, water sets a far lower potential for O, which wasn't calculated."}}], "level_(+1/−1)_from_the_conduction_edge_eV": {"r²SCAN": 0.75, "HSE06": 0.7, "DD-PBE0": 0.39, "HISS": 0.5, "HSE06, relaxed": 0.65}, "that_level_with_the_lower_forms_one_hop_away_eV": {"r²SCAN": 0.91, "HSE06": 0.86, "DD-PBE0": 0.55, "HISS": 0.51, "HSE06, relaxed": 0.82}, "stable_charge_at_the_conduction_edge,_before_any_hop": {"r²SCAN": "+1", "HSE06": "+1", "DD-PBE0": "+1", "HISS": "+1", "HSE06, relaxed": "+1"}, "those_methods_agree_on_it": true, "formation_energy_of_this_site's_vacancy_with_no_H,_before_any_settling_elsewhere,_by_charge_eV": {"+2": {"r²SCAN": 3.0, "HSE06": 2.84, "DD-PBE0": 3.49, "HISS": 3.73, "HSE06, relaxed": 2.92}, "0": {"r²SCAN": 3.85, "HSE06": 3.58, "DD-PBE0": 3.61, "HISS": 4.03, "HSE06, relaxed": 3.59}}, "energy_of_filling_it_from_H₂,_for_each_H,_with_electrons_at_the_conduction_edge_eV": {"from charge 0 to +1": {"r²SCAN": -0.91, "HSE06": -0.86, "DD-PBE0": -0.57, "HISS": -0.86, "HSE06, relaxed": -0.81}, "from charge +2 to +1": {"r²SCAN": -0.06, "HSE06": -0.12, "DD-PBE0": -0.45, "HISS": -0.57, "HSE06, relaxed": -0.14}}, "notes": ["At charge 0, in r²SCAN, HSE06 and relaxed HSE06, the highest filled level lies over the conduction edge or within 0.6 eV of it, so in a larger cell the band may take its electrons.", "At charge −1, in r²SCAN, the highest filled level lies over the conduction edge or within 0.3 eV of it, so in a larger cell the band may take its electrons.", "At charge −1, a start in which the vacancy or its H went to another place or bonding lay 0.7 eV lower in the search.", "At charge −1, the film doesn't go back once the defect is undone, but in r²SCAN stays 0.29 eV over where it began."], "note_on_the_runs": "A run of rough relaxations has up to four, with the time of all and the steps of the longest.", "run_times": ["rough r²SCAN relaxations of a search, in our DFT code, 67 runs (154 atoms): 90 to 2,707 s each on 4 vCPUs (AMD EPYC, AMD EPYC 9755, Intel Xeon).", "relaxations with a learned potential, and not DFT, 2 runs (154 atoms): 6 to 10 s each on one shared H100.", "r²SCAN relaxation and single point, in our DFT code, 7 runs (154 atoms): 147 to 619 s each on 8 vCPUs (AMD EPYC, Intel Xeon).", "single points in HSE06, DD-PBE0, HISS, with the search for lower states, in our DFT code, 5 runs (154 atoms): 35 to 141 s each on one H100.", "HSE06 relaxation and single point, in our DFT code, 5 runs (154 atoms): 21 to 61 s each on one H100.", "r²SCAN force constants by finite differences, in our DFT code, 3 runs (154 atoms): 172 to 305 s each on 8 vCPUs (AMD EPYC, AMD EPYC 9755).", "the molecule O₂ in each method, in our DFT code (2 atoms): 72 s on one H200.", "the molecule H₂ in each method, in our DFT code (2 atoms): 55 s on one H200.", "single points in r²SCAN, HSE06, DD-PBE0, HISS, with the search for lower states, in our DFT code (154 atoms): 115 s on one H100.", "single points in HSE06, with the search for lower states, in our DFT code (154 atoms): 40 s on one H100."]}